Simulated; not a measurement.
{"formula": "PbCO3", "space_group": "Pnma", "property": "dielectric response", "method": {"name": "r²SCAN perturbation theory, at 0 K", "program": "dft", "known_error": "In our tests of r²SCAN on salts of Pb or Bi, without spin–orbit coupling, the static permittivity was typically 17% from the measured one and up to 68% (12 crystals), and no electronic permittivity under 10 was compared with a measurement."}, "notes": ["The indices and the reflectance, at normal incidence, hold well below the gap and above the vibrations, and the polarisability is by Clausius and Mossotti's relation. A single permittivity is a mean over directions, and the single index and the reflectance follow from the mean electronic permittivity. The principal indices are listed lowest first, and the birefringence is their spread.", "Tensors have x along a and y in the plane of a and b, and a Born tensor is that of the atom at its site's listed position, with a row for each direction of the field. An element's sites are numbered in the structure's order.", "The listed frequencies are harmonic, at Γ and transverse, with each degenerate set given once. Stability away from Γ wasn't calculated.", "The remaining notes are on the crystal's structure and ground state.", "The gap in r²SCAN is typically 20 to 30% too narrow, by our tests.", "With spin–orbit coupling a gap in r²SCAN is usually too narrow, so it needn't be nearer the real one than the gap without."], "structure": {"cell": {"a": 6.095, "b": 5.189, "c": 8.529}, "sites": [["Pb", "4c", 0.2459, 0.25, 0.0831], ["C", "4c", 0.0886, 0.25, 0.7397], ["O", "4c", 0.097, 0.25, 0.5887], ["O", "8d", 0.0906, 0.0351, 0.8154]], "relaxed_in": "r²SCAN", "starting_structure": "a measured one from the Crystallography Open Database"}, "values": {"static_permittivity": 26.7, "electronic_permittivity": 3.84, "ionic_permittivity": 22.9, "refractive_index": 1.96, "principal_refractive_indices": [1.778, 2.044, 2.046], "birefringence": 0.269, "reflectance_below_the_gap": 0.105, "electronic_polarisability_Å3_per_formula_unit": 7.83, "static_permittivity_tensor": [[19.8, 0, 0], [0, 33.6, 0], [0, 0, 26.8]], "electronic_permittivity_tensor": [[3.16, 0, 0], [0, 4.19, 0], [0, 0, 4.18]], "born_charges_e": [{"site": "Pb", "mean": 3.49, "tensor": [[3.08, 0, 0.16], [0, 3.69, 0], [0.01, 0, 3.69]]}, {"site": "C", "mean": 2.11, "tensor": [[-0.02, 0, 0.13], [0, 3.18, 0], [-0.04, 0, 3.17]]}, {"site": "O1", "mean": -1.84, "tensor": [[-1.06, 0, -0.38], [0, -1.78, 0], [-0.36, 0, -2.68]]}, {"site": "O2", "mean": -1.88, "tensor": [[-1.0, -0.17, 0.1], [-0.23, -2.55, 0.27], [0.19, 0.33, -2.09]]}], "infrared_active_frequencies_cm-1": [57, 91, 93, 105, 118, 127, 149, 159, 175, 243, 249, 675, 678, 699, 837, 870, 1069, 1071, 1398, 1405, 1413], "permittivity_that_each_adds": [0.12, 8.93, 5.45, 6.81, 0.06, 0.65, 0.41, 0.02, 0.0, 0.0, 0.0, 0.02, 0.02, 0.0, 0.01, 0.0, 0.0, 0.0, 0.0, 0.19, 0.19], "other_optical_frequencies_cm-1": [21, 57, 57, 59, 64, 67, 69, 81, 101, 109, 115, 139, 143, 151, 155, 161, 182, 182, 203, 215, 230, 237, 667, 673, 675, 681, 695, 838, 869, 1068, 1072, 1371, 1388, 1389, 1404, 1493], "highest_polar_longitudinal_frequency_cm-1": 1508}, "measured": ["The measured highest Raman-active phonon that isn't an LO mode is 1477 cm⁻¹, at 298 K, by Raman spectroscopy, on a single crystal (Martens et al., American Mineralogist, 2004).", "The measured static permittivity is 22.66, at 900 MHz, at room temperature, by matching to immersion liquids, on a powdered mineral (Church et al., Bureau of Mines Report of Investigations 9194, 1988).", "A measured frequency includes anharmonicity, which a harmonic one leaves out, and a mode that the measurement doesn't see can lie higher.", "A static permittivity can change greatly with temperature where a phonon is soft.", "Measured: refractive index 2.08 (cerussite, at 589 nm, single listed value).", "Measured: refractive index 2.08 (cerussite, at 589 nm, single value).", "Measured: size of the birefringence 0.274 (cerussite, single crystal, at 589 nm).", "Measured: static permittivity 18.6 (298 K, at 100 MHz).", "Measured: static permittivity 18.6 (cerussite)."], "ground_state": {"method": "r²SCAN", "program": "dft", "energy_above_hull_meV_per_atom": 0, "magnetic_order": "none"}, "notes_on_the_results": {"notes": ["Of the 22.9 that the ions add to the mean permittivity, 8.93 comes from the vibration at 91 cm⁻¹ (kinetic energy 67% O, 21% Pb and 12% C), 6.81 from that at 105 cm⁻¹ (64% O, 22% Pb and 13% C) and 5.45 from that at 93 cm⁻¹ (59% O, 25% Pb and 16% C). The lowest vibration that adds 0.1 or more is at 57 cm⁻¹ (97% Pb), and adds 0.12. The polar vibrations' mean frequency, weighted by what each adds and taken over inverse squares, is 97 cm⁻¹.", "The lowest optical vibration's kinetic energy is 85% Pb and 15% O, and the highest one's 72% C and 28% O.", "The structure's symmetry forbids piezoelectricity."]}, "run_times": {"this_property": ["r²SCAN DFPT Γ-point phonons, permittivity and Born charges with their ground state (20 atoms, 36 k-points, further k-points of its own for the field's response): 25 s on 16 vCPUs (AMD EPYC)."]}}